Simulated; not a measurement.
{"property": "how strain changes a hop's barrier", "host": "α-quartz", "formula": "SiO2", "defect": "an interstitial K", "symbol": "K_i", "method": "Plane-wave PAW DFT, in a supercell of 144 sites with one k-point away from Γ, Gaussian smearing of 0.01 eV and no symmetry, at 0 K and without vibrations, dispersion or spin–orbit coupling. The starts are the lowest form and the highest saddle of the lowest path for long-range travel that a search with elastic bands had found in r²SCAN, without strain and with an older build. r²SCAN relaxed the atoms to 0.005 eV/Å without strain, and to 0.01 at each strain of the series. The saddle, to twice those forces, came from a minimum-mode search that tested its curvature and order once but not its ends, and was mostly followed by relaxations across that mode and our own Newton steps along it. HSE06 and PBEsol each moved the atoms again, without strain. Each method has its own lattice and elastic constants, and its cutoff's middle is 570 eV in r²SCAN, 510 eV in HSE06 and 510 eV in PBEsol. Each relaxed cell was searched for lower electronic states. A strained one starts from the unstrained structure and magnetic order, so another form may come lower under strain. Dipoles come from the stress less the perfect supercell's, averaged over the defect's own symmetry. Charged formation energies have Kumagai and Oba's correction, with r²SCAN's static permittivity and its slope in the strain. Their dipoles take the band edge's own slope, in place of the program's estimated offset. A barrier is a plain difference of energies.", "known_error": "This kind missed its check against measurements. The main methods missed five measured migration volumes, all small, by 93% of their mean size on average. Only one was in a host with a gap, germanium, where r²SCAN has the right sign but over twice the size. No saddle's anisotropy was checked. A migration volume can depend on the supercell's size, mostly in oxides and Ge. In r²SCAN a larger supercell changed 13 of 77 migration volumes by over 10% and 0.5 Å³, with a median of 19% among those. Ten of them were among the 32 in oxides, and two among the five in Ge.", "definitions": "Strain and stress are positive in tension. The conventional cell's a lies along x and its b in the plane of x and y, and tensors are listed as xx, yy, zz, yz, xz and xy. The elastic dipole is minus the formation energy's slope in the strain, with the atoms' chemical potentials fixed. The relaxation volume is that energy's slope in the pressure, where 1 Å³ is 6.24 meV/GPa. It's the crystal's change of volume at a fixed number of sites. An atom's listed neighbours are only its nearest, and may leave out bonds that are over about a tenth longer. A charged defect's values depend on where its electrons go, and have the Fermi level tied to the valence band's top unless they name the conduction band. Where a strain splits either edge, dipoles and slopes take its mean. The barrier is the saddle's energy over the lowest form's, which needn't lie beside it, and leaves out the defect's formation. The migration dipole is the saddle's less the mean over the lowest form's orientations, and a positive migration volume means that pressure raises the barrier. Under biaxial strain the crystal is a film on the named plane with a free face, and under uniaxial stress a bar along the named direction with free sides, both by linear elasticity. Slopes are for the printed orientation under each equivalent plane or direction. The series takes at each sign the one that lowers the energy most, as if the defect could turn, and does so for the form and the saddle separately, so it gives the easiest copy of this hop, which needn't be enough for long-range travel. The barrier's slopes hold only while a strain splits the lowest form's orientations by less than kT.", "notes": ["In this host relaxation volumes, and the slopes that follow from them, can depend on the supercell's size. In r²SCAN a larger supercell changed 5 of 14 tested states' relaxation volumes in this host by 12 to 26%.", "This charge needn't be the stable one at a given Fermi level.", "Without strain, one such path runs only along one line, or any equivalent one, and the search found none as low that spreads further.", "In r²SCAN even the far atoms around the saddle moved by a mean 0.10 Å, so its dipole probably depends on the supercell."], "host_crystal": {"space_group": "P3_221", "a_b_c_Å": {"r²SCAN": [4.919, 4.919, 5.416], "HSE06": [4.982, 4.982, 5.467], "PBEsol": [4.949, 4.949, 5.441]}, "volume_per_atom_Å3": {"r²SCAN": 12.61, "HSE06": 13.06, "PBEsol": 12.82}, "bulk_modulus_GPa": {"r²SCAN": 38, "HSE06": 32, "PBEsol": 31}, "elastic_constants_in_r²SCAN_GPa": {"C11": 86, "C12": 9, "C13": 12, "C14": 18, "C24": -18, "C33": 106, "C44": 59, "C56": 18, "C66": 39}, "band_gap_eV": {"r²SCAN": 6.61, "HSE06": 7.7, "PBEsol": 5.73}, "gap_under_pressure_meV_per_GPa": {"r²SCAN": 93.1, "HSE06": 105.0, "PBEsol": 78.1}}, "lowest_form": {"charge": 1, "net_spin_μB": 0, "structure_in_r²SCAN": {"point_group_within_0.1_Å": "1", "in_words": "One K lies between the sites, with 7 O at 2.41 to 2.87 Å, 5 Si at 2.89 to 3.15 Å and 1 Si at 3.43 Å. One O lies between the sites, with 2 Si at 1.63 Å. A site of O, which in the perfect crystal has 2 neighbours at a mean 1.61 Å, is empty, with 2 Si at 1.79 to 1.88 Å from its middle. The host's other largest moves are O by 0.55 Å, O by 0.53 Å, O by 0.52 Å and O by 0.49 Å.", "nearest_atoms_Å": ["O -0.27 -0.99 0.19", "K 0.27 1.33 -0.15", "Si -1.65 -1.01 -0.66", "Si 0.98 -1.10 1.25", "O -1.95 0.50 -1.22", "O 0.00 3.70 0.30", "O 0.96 0.25 2.19", "O 1.29 2.86 -1.88", "O -2.79 -1.47 0.34", "O 0.81 -2.44 2.08", "O -1.69 2.14 1.60", "O 2.88 0.90 -1.28", "Si 1.16 4.09 -0.79", "Si 2.12 1.60 -2.53", "Si -1.42 3.67 1.09", "Si 1.90 1.41 2.86", "O 0.72 5.43 -1.51"]}, "Bader_charges_and_volumes_in_r²SCAN": "K +0.84 e and 15.7 Å³; O -1.68 e and 15.9 Å³; the perfect host's O -1.68 e and 17.6 Å³; the perfect host's Si +3.37 e and 2.7 Å³", "elastic_dipole_eV": {"r²SCAN": [6.6, 10.1, 5.6, -3.0, -1.2, 0.9], "HSE06": [5.3, 8.7, 4.2, -3.0, -1.4, 1.0], "PBEsol": [5.4, 8.7, 4.6, -2.6, -1.0, 0.8]}, "relaxation_volume_Å3": {"r²SCAN": 32.0, "HSE06": 31.1, "PBEsol": 32.9}, "relaxation_volume_with_the_Fermi_level_at_the_conduction_band_Å3": {"r²SCAN": 47.0, "HSE06": 47.9, "PBEsol": 45.4}}, "saddle": {"charge": 1, "net_spin_μB": 0, "structure_in_r²SCAN": {"point_group_within_0.1_Å": "1", "in_words": "One K lies between the sites, with 4 O at 2.42 to 2.47 Å, 2 O at 2.81 to 2.83 Å, 4 Si at 2.97 to 3.06 Å and 2 Si at 3.26 to 3.29 Å. One O has 2 Si at 1.64 Å, and lies 0.58 Å from a site of O, which in the perfect crystal has 2 neighbours at a mean 1.61 Å. The host's other largest moves are Si by 0.59 Å, O by 0.59 Å, O by 0.55 Å and O by 0.50 Å.", "nearest_atoms_Å": ["O 1.01 0.60 0.28", "K -1.01 -0.60 -0.28", "Si 1.96 -0.57 -0.34", "Si 0.55 1.73 1.38", "O 1.02 -1.72 -1.03", "O -3.09 -1.37 0.78", "O -3.07 0.18 -1.41", "O 2.85 0.05 -1.50", "O -0.90 -2.25 2.00", "O -0.87 0.97 -2.63", "Si -4.03 -0.59 -0.33", "Si -2.38 -2.69 1.44", "Si -2.33 1.46 -2.12", "Si 0.54 -2.84 -2.12"]}, "Bader_charges_and_volumes_in_r²SCAN": "K +0.84 e and 16.4 Å³; O -1.68 e and 15.7 Å³", "elastic_dipole_eV": {"r²SCAN": [13.5, 6.1, 5.3, -2.6, -1.2, 0.8], "HSE06": [10.2, 5.4, 3.8, -2.0, -1.4, 0.5], "PBEsol": [11.3, 5.1, 4.3, -2.2, -1.1, 0.6]}, "relaxation_volume_Å3": {"r²SCAN": 36.0, "HSE06": 33.2, "PBEsol": 36.9}, "relaxation_volume_with_the_Fermi_level_at_the_conduction_band_Å3": {"r²SCAN": 51.0, "HSE06": 50.0, "PBEsol": 49.4}}, "hop": {"largest_moves_between_its_ends": "K by (0.0, -1.1, -1.8) Å", "barrier_eV": {"r²SCAN": 0.06, "HSE06": 0.02, "PBEsol": 0.05}, "migration_dipole_eV": {"r²SCAN": [5.1, -2.3, -0.3, -2.6, -1.2, 0.8], "HSE06": [3.2, -1.6, -0.5, -2.0, -1.4, 0.5], "PBEsol": [4.3, -1.9, -0.3, -2.2, -1.1, 0.6]}, "migration_volume_Å3": {"r²SCAN": 4.0, "HSE06": 2.1, "PBEsol": 4.0}, "slopes_of_the_barrier": {"meV_per_%_of_biaxial_strain": {"(0 0 1)": {"r²SCAN": -29, "HSE06": -16, "PBEsol": -24}}, "meV_per_%_of_strain_under_uniaxial_stress": {"[1 0 0]": {"r²SCAN": -64, "HSE06": -40, "PBEsol": -54}, "[1 1 0]": {"r²SCAN": 2, "HSE06": 0, "PBEsol": 1}, "[0 1 0]": {"r²SCAN": 26, "HSE06": 18, "PBEsol": 21}}}, "classical_rates_with_an_assumed_prefactor_of_1e13_per_s": {"at_400_°C": "A method's barrier is under 3 kT, so such a rate doesn't apply."}}, "agreement_of_the_methods": "Each of the defect's volumes and slopes has 3 methods. Of the 8 that aren't close to zero, they agree on every sign, and their range is a median 21% of the largest size. With r²SCAN in a supercell of 288 sites with its own shape and k-point, the migration volume is 3.5 Å³ against 4.0, which differs by 4% of the host's volume per atom. Its dipole's components change by up to 1.2 eV and its principal values by 0.5, of at most 5.6, so its shape and the slopes that follow from it aren't settled. The barrier there is 0.20 eV against 0.06, a change of 248%.", "series_in_r²SCAN": {"hydrostatic_pressure": {"volume_change_%": [-1.5, 0.0, 1.5], "pressure_GPa": [0.59, 0.0, -0.55], "lowest_form": {"mean_distance_from_K_to_its_5_nearest_O_Å": [2.517, 2.526, 2.534]}, "saddle": {"mean_distance_from_K_to_its_4_nearest_O_Å": [2.435, 2.446, 2.456]}, "barrier_eV": [0.073, 0.059, 0.046]}, "biaxial_strain_on_(0 0 1)": {"strain_%": [-2.0, -1.0, 0.0, 1.0, 2.0], "stress_GPa": [-2.01, -0.96, 0.0, 0.89, 1.7], "volume_change_per_unit_strain": 1.77, "lowest_form": {"mean_distance_from_K_to_its_5_nearest_O_Å": [2.511, 2.518, 2.526, 2.533, 2.543]}, "saddle": {"mean_distance_from_K_to_its_4_nearest_O_Å": [2.418, 2.432, 2.446, 2.459, 2.469]}, "barrier_eV": [0.121, 0.089, 0.059, 0.033, 0.012]}, "uniaxial_stress_along_[1 0 0]_unless_another_is_named": {"strain_%": [-1.0, 0.0, 1.0], "stress_GPa": [-0.77, 0.0, 0.77], "volume_change_per_unit_strain": 0.74, "lowest_form": {"direction": ["[1 0 0]", null, "[1 1 0]"], "mean_distance_from_K_to_its_5_nearest_O_Å": [2.515, 2.526, 2.527]}, "saddle": {"direction": ["[0 1 0]", null, "[1 0 0]"], "mean_distance_from_K_to_its_4_nearest_O_Å": [2.444, 2.446, 2.452]}, "barrier_eV": [0.042, 0.059, 0.021]}}, "run_times": ["r²SCAN relaxation and search for lower states of the perfect supercell, in the DFT code (144 atoms): 97 s on 8 vCPUs (AMD EPYC).", "r²SCAN relaxation and search for lower states, in the DFT code (145 atoms): 137 s on 8 vCPUs (AMD EPYC).", "r²SCAN relaxations and searches for lower states under strain of the perfect supercell, in the DFT code, 5 runs (144 atoms): 147 to 279 s each on 8 vCPUs (AMD EPYC).", "r²SCAN relaxations and searches for lower states under strain, in the DFT code (145 atoms): 916 s on 8 vCPUs (AMD EPYC).", "r²SCAN saddle search and search for lower states, in the DFT code (145 atoms): 614 s on 8 vCPUs (AMD EPYC).", "r²SCAN saddle searches and searches for lower states under strain, in the DFT code (145 atoms): 964 s on 8 vCPUs (AMD EPYC).", "HSE06 relaxation and search for lower states of the perfect supercell, in the DFT code (144 atoms): 24 s on one H200.", "HSE06 relaxation and search for lower states, in the DFT code (145 atoms): 25 s on one H200.", "HSE06 saddle search and search for lower states, in the DFT code (145 atoms): 24 s on one H200.", "PBEsol relaxation and search for lower states of the perfect supercell, in the DFT code (144 atoms): 44 s on 8 vCPUs (AMD EPYC).", "PBEsol relaxation and search for lower states, in the DFT code (145 atoms): 78 s on 8 vCPUs (AMD EPYC).", "PBEsol saddle search and search for lower states, in the DFT code (145 atoms): 85 s on 8 vCPUs (AMD EPYC).", "r²SCAN relaxation and search for lower states of the perfect supercell, in the DFT code (288 atoms): 246 s on 16 vCPUs (AMD EPYC).", "r²SCAN relaxation and search for lower states, in the DFT code (289 atoms): 239 s on 16 vCPUs (AMD EPYC).", "r²SCAN saddle search and search for lower states, in the DFT code (289 atoms): 1,236 s on 16 vCPUs (AMD EPYC)."]}